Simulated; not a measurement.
{"formula": "Cr3Nb5Se20", "space_group": "P1", "property": "magnetic ground state among collinear orders", "method": {"name": "r²SCAN+rVV10", "program": "dft", "known_error": "On metals of V to Ni other than oxides and halides in our tests, it told rightly whether a magnet has a net moment or is an antiferromagnet in 82 of 96, made strong magnets' net moments 14% too large on average, and gave moments to 13 of 22 that have no magnetic order. Its competing phases and elements may have used any of our builds. Put on one zero, their energies agreed within 0.13 meV per atom in nine of ten, but about one magnetic run in fifty ended in another state."}, "notes": ["The moments are spins alone, and a site's is that within a sphere whose radius is about 0.4 of its atom's shortest bond.", "A label such as Cr5 counts that element's sites, in the structure's order.", "Plain r²SCAN's moments in the antiferromagnetic metals that we tested were about right where the measured ones are large, but 1 to 2 μB too high where those are about 2 μB or less. Plain r²SCAN also gives moments, small or large, to many metals that have no magnetic order.", "Without a U, r²SCAN+rVV10 can turn an insulating sulfide or selenide with moments into a metal, as r²SCAN did GaV₄S₈ in our tests, though most such metals had no gap in HSE06 either."], "caution": "Some of these results are doubtful; see the notes after them.", "values": {"magnetic_order": "antiferromagnetic", "kind_of_order_is_decided_in_this_method": true, "net_moment_μB_per_formula_unit": 0.0, "site_moments_μB": {"Cr5": [2.79, -2.79], "Cr1": [2.82, -2.82], "Cr4": [2.77, -2.77], "Cr2": [2.74, -2.74], "Cr6": [2.79, -2.79], "Cr3": [2.82, -2.82], "Nb1": [0.12, -0.12], "Nb6": [0.09, -0.09], "Nb2": [0.14, -0.14], "Nb10": [0.2, -0.2], "Nb3": [0.13, -0.13], "Nb5": [0.11, -0.11], "Nb9": [0.15, -0.15], "Nb4": [0.23, -0.23], "Se1": [0.07, -0.07], "Se7": [0.04, -0.04], "Se22": [0.03, -0.03], "Se2": [0.1, -0.1], "Se17": [0.07, -0.07], "Se12": [0.04, -0.04], "Se13": [0.1, -0.1], "Se39": [0.03, -0.03], "Se20": [0.1, -0.1]}, "list_of_orders": [{"order": "spins opposed in none of the Cr–Cr pairs at 3.52 Å, none at 3.56 Å, none at 7.43 Å, none at 7.94 Å and all at 9.24 Å", "energy_meV_per_magnetic_atom": -0.3}, {"order": "parallel spins", "energy_meV_per_magnetic_atom": 0}, {"order": "spins opposed in none of the Cr–Cr pairs at 3.52 Å, none at 3.56 Å, none at 7.43 Å, all at 7.94 Å and all at 9.24 Å", "energy_meV_per_magnetic_atom": 0.3}, {"order": "spins opposed in none of the Cr–Cr pairs at 3.52 Å, none at 3.56 Å, none at 7.43 Å, all at 7.94 Å and none at 9.24 Å", "energy_meV_per_magnetic_atom": 0.3}, {"order": "the ground state's order (spins opposed in half of the Cr–Cr pairs at 3.52 Å, 1/4 at 3.56 Å, 1/4 at 7.43 Å, 3/4 at 7.94 Å and none at 9.24 Å)", "energy_meV_per_magnetic_atom": 6.4}, {"order": "spins opposed in all of the Cr–Cr pairs at 3.52 Å, half at 3.56 Å, half at 7.43 Å, half at 7.94 Å and none at 9.24 Å", "energy_meV_per_magnetic_atom": 19.0}]}, "structure": {"cell": {"a": 7.035, "b": 10.477, "c": 16.867, "alpha": 81.9, "beta": 89.97, "gamma": 89.93}, "sites": [["Cr", "1a", 0, 0, 0], ["Cr", "1a", 0.0003, 0.4988, 0.502], ["Cr", "1a", 0.2559, 0.7122, 0.0721], ["Cr", "1a", 0.5042, 0.4995, 0.5017], ["Cr", "1a", 0.5089, 0.9979, 0.9998], ["Cr", "1a", 0.7469, 0.7141, 0.0722], ["Nb", "1a", 0.0024, 0.3744, 0.1508], ["Nb", "1a", 0.0047, 0.8767, 0.6529], ["Nb", "1a", 0.2379, 0.2393, 0.5696], ["Nb", "1a", 0.2489, 0.8293, 0.4214], ["Nb", "1a", 0.2536, 0.3375, 0.922], ["Nb", "1a", 0.5015, 0.8797, 0.651], ["Nb", "1a", 0.5028, 0.3737, 0.1509], ["Nb", "1a", 0.7533, 0.3383, 0.9216], ["Nb", "1a", 0.7573, 0.8297, 0.4208], ["Nb", "1a", 0.7697, 0.2386, 0.5703], ["Se", "1a", 0.0015, 0.6293, 0.1735], ["Se", "1a", 0.0011, 0.7748, 0.9689], ["Se", "1a", 0.0031, 0.0125, 0.3665], ["Se", "1a", 0.0027, 0.2309, 0.027], ["Se", "1a", 0.0031, 0.2782, 0.4531], ["Se", "1a", 0.0034, 0.5245, 0.871], ["Se", "1a", 0.0025, 0.727, 0.5295], ["Se", "1a", 0.0039, 0.3411, 0.8046], ["Se", "1a", 0.0038, 0.8297, 0.3001], ["Se", "1a", 0.0047, 0.1291, 0.6753], ["Se", "1a", 0.2503, 0.9812, 0.5436], ["Se", "1a", 0.252, 0.4513, 0.6126], ["Se", "1a", 0.2517, 0.5743, 0.4024], ["Se", "1a", 0.2528, 0.188, 0.2017], ["Se", "1a", 0.2527, 0.3717, 0.2681], ["Se", "1a", 0.2532, 0.481, 0.0456], ["Se", "1a", 0.2543, 0.0832, 0.8986], ["Se", "1a", 0.2545, 0.88, 0.7722], ["Se", "1a", 0.2549, 0.6967, 0.707], ["Se", "1a", 0.2548, 0.9373, 0.103], ["Se", "1a", 0.5014, 0.6274, 0.1761], ["Se", "1a", 0.5013, 0.7746, 0.9652], ["Se", "1a", 0.5028, 0.011, 0.369], ["Se", "1a", 0.5029, 0.1347, 0.6704], ["Se", "1a", 0.5031, 0.34, 0.8042], ["Se", "1a", 0.5029, 0.5238, 0.8707], ["Se", "1a", 0.503, 0.8294, 0.3023], ["Se", "1a", 0.5044, 0.2295, 0.0269], ["Se", "1a", 0.5043, 0.2761, 0.4609], ["Se", "1a", 0.5041, 0.7295, 0.5281], ["Se", "1a", 0.7523, 0.3723, 0.2681], ["Se", "1a", 0.7525, 0.4494, 0.6146], ["Se", "1a", 0.7518, 0.4823, 0.0456], ["Se", "1a", 0.7517, 0.6975, 0.7066], ["Se", "1a", 0.7517, 0.8809, 0.7713], ["Se", "1a", 0.753, 0.1881, 0.2021], ["Se", "1a", 0.7536, 0.5754, 0.4006], ["Se", "1a", 0.7546, 0.0853, 0.8959], ["Se", "1a", 0.7546, 0.9373, 0.1068], ["Se", "1a", 0.7553, 0.9811, 0.5441]], "relaxed_in": "r²SCAN+rVV10", "starting_structure": "a calculated one from the Materials Project"}, "ground_state": {"method": "r²SCAN+rVV10", "program": "dft", "energy_above_hull_meV_per_atom": 12}, "notes_on_the_results": {"notes": ["By their coarse meshes of k-points, the list's energies can be several meV off.", "The crystal's relaxation began in space group Pm with 28 atoms in the primitive cell, and didn't keep that symmetry.", "Spins are opposed in all of the Cr1–Cr5 pairs at 3.45 Å and in all of the Cr3–Cr6 pairs at 3.45 Å. The spins form (−1 1 1) layers 2.9 Å apart, two up and two down. The pairs that Se bridges at over 140° are Nb–Se–Nb at 5.27 Å (141°), all parallel.", "This is the lowest state found from 20 collinear starts. The list's distances and energies, per Cr, are from rougher runs with fewer k-points, on the structure relaxed from parallel spins. With the two compared states relaxed and with the full k-points, this state lies 4.8 meV per Cr below parallel spins. The order that is lowest in the list ends 4.9 meV per Cr above this one. The list leaves out further states, from +0.5 up.", "This order ends lower than in the list, after a relaxation that shifts atoms by up to 0.12 Å."]}}